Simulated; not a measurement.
{"formula": "Ba2Sc2Sb2P", "space_group": "I4/mmm", "property": "Mössbauer parameters", "of": {"nucleus": "121Sb"}, "method": {"name": "r²SCAN+rVV10", "program": "dft", "known_error": "In our tests its isomer shifts missed 16 measured ones by 0.5 mm/s on average, and its quadrupole couplings missed 83 measured ones of various elements, three of them Sb's, by 10% in the median."}, "notes": ["The parameters are for atoms at rest. Velocities are for the γ ray of 37.13 keV. The coupling is eQVzz, for the ground level's tabulated quadrupole moment Q of −543 mb (Stone, IAEA, INDC(NDS)-0833, 2021).", "The isomer shift is against InSb, from the density at the nucleus by a straight line that is fitted to the measured shifts of 16 sites. In our tests that line put InSb itself at +0.47 mm/s, and not at zero. How well it ranks similar crystals hasn't been tested.", "Spin–orbit coupling is left out, which can move the gradients at and beside Sb. In our tests it moved some heavy elements' by next to nothing, and Bi's in Bi₂Se₃ by over half."], "values": {"sites": {"Sb": {"isomer_shift_mm_per_s": 1.2, "quadrupole_coupling_mm_per_s": 0.42, "Vzz_1e21_V_per_m2": -0.96, "asymmetry": 0, "Vzz_axis": "along c"}}}, "structure": {"cell": {"a": 4.961, "c": 17.604}, "sites": [["Ba", "4e", 0, 0, 0.1742], ["Sc", "4c", 0, 0.5, 0], ["Sb", "4e", 0, 0, 0.3834], ["P", "2a", 0, 0, 0]], "relaxed_in": "r²SCAN+rVV10", "starting_structure": "a calculated one from the Alexandria database"}, "ground_state": {"method": "r²SCAN+rVV10", "program": "dft", "energy_above_hull_meV_per_atom": 45, "magnetic_order": "none"}, "notes_on_the_results": {"notes": ["By Löwdin's projections, Sb's valence shell holds 1.58 s and 4.03 p electrons, of which the p orbital along the axis of Vzz holds 1.37 electrons, and the two across it 1.33 each on average. These counts move charge from anions to cations, so they compare only between sites with like neighbours, and to about 0.03 electron. In our tests an imbalance of under 0.2 electron followed the gradient poorly. In a few test crystals an s electron was worth about −19 mm/s of shift, and a p electron +1."]}, "run_times": {"this_property": ["r²SCAN+rVV10 single point with electric field gradients, 2 runs (7 atoms): 11 s (972 k-points) and 14 s (1,944 k-points) on 16 vCPUs (AMD EPYC).", "r²SCAN+rVV10 single point (7 atoms, 392 k-points): 18 s on 4 vCPUs (AMD EPYC).", "Together these used 7.9 vCPU-minutes."]}}